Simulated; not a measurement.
{"formula": "AuIn2Ga2", "space_group": "P4/mbm", "property": "optical response and colour of a metal", "method": {"name": "r²SCAN", "program": "dft", "known_error": "In our tests on 21 metals, its reflectance near 633 nm missed the measured one by 4 percentage points in the median, but by 19 to 28 in copper, TiN and AuAl₂, and in an earlier test by 38 in VN."}, "notes": ["The spectrum is that of independent particles, without local fields or spin–orbit coupling. The free electrons' damping isn't calculated, but taken as 0.1 eV. The transitions between bands are smeared by 0.1 eV, and their lifetimes, which would smooth peaks and dips, are left out.", "A reflectance is a flat surface's at normal incidence, and the colour is that of its mirror reflection in daylight. They and ε are means over polarisations. The film is free-standing and has that mean ε, and the sunlight is AM1.5G. The sphere is far smaller than the wavelength, and a value for a range is a mean over photon energy.", "r²SCAN puts the filled d bands of Au too high, so any transitions from them begin too low, in a true metal by some tenths of an eV.", "The lowest plasmon is taken as the first energy at which ε₁ rises through zero with an ε₂ under 2, or under 5 if that zero is sharp. The strongest peak of energy loss can lie far higher. Over 8 eV ε₁ often grazes zero, so the plasmon can be many eV wide, and another zero could have counted. Its energy hasn't been tested against measurement."], "structure": {"cell": {"a": 6.705, "c": 4.74}, "sites": [["Au", "2a", 0, 0, 0], ["In", "4h", 0.1762, 0.6762, 0.5], ["Ga", "4g", 0.3637, 0.8637, 0]], "relaxed_in": "r²SCAN", "starting_structure": "a calculated one from the Alexandria database"}, "values": {"unscreened_plasma_energy_of_free_electrons_eV": 7.34, "least_unscreened_plasma_energy_over_polarisations_eV": 6.9, "polarisation_of_plasmon_and_onset": "along c", "lowest_plasmon_eV": 12.12, "interband_onset_eV": null, "reflectance_percent": {"450 nm": 82, "550 nm": 82, "633 nm": 81, "650 nm": 81}, "permittivity_at_633_nm": {"ε1": -33, "ε2": 31}, "interband_ε2": {"0.5 eV": 136, "0.75 eV": 82, "1 eV": 56, "1.25 eV": 50, "1.5 eV": 41, "2 eV": 28, "3 eV": 8.9, "5 eV": 2.9}, "plasmonic_quality_−ε1/ε2_at_633_nm": 1.1, "colour_CIELAB": {"L*": 93, "a*": 0, "b*": 0, "C*": 0}, "sunlight_absorbed_by_an_opaque_piece_percent": 18, "daylight_through_a_10_nm_film_percent": 12, "width_of_hyperbolic_range_eV": 0.0, "absorption_of_a_small_sphere_in_water_um2_per_um3": {"400 to 700 nm": 6.3, "700 to 1350 nm": 1.9}, "mean_interband_ε2_from_800_to_2500_nm": 67}, "ground_state": {"method": "r²SCAN", "program": "dft", "energy_above_hull_meV_per_atom": 153, "magnetic_order": "none"}, "notes_on_the_results": {"notes": ["The free electrons' plasma energy is 7.34 eV (6.9 across c and 8.1 along c). The plasmon is given for light polarised along c, where the crystal conducts best. With the transitions between bands, the lowest plasmon lies at 12.12 eV, where that polarisation's ε₁ rises through zero and ε₂, with the free electrons' part, is 0.54.", "For light polarised along c, the ε₂ of the transitions between bands is already over 1 at 0.3 eV, the lowest energy that is looked at, so no onset is given. A clear window, in which it stays under 1 just above the plasmon, is looked for only where the plasmon lies under 5 eV.", "At 633 nm, depending on the polarisation, it reflects 79% across c and 86% along c, a contrast of 7 points.", "The absorption of a small sphere of it in water has no strong, clear peak between 0.5 and 5 eV, but rises to 133 μm² per μm³ by 5 eV. The sphere's plasmon needs ε₁ near −3.5 and a small ε₂."]}, "run_times": {"this_property": ["r²SCAN single point with independent-particle optics (10 atoms, 300 k-points, 150-point k-mesh for the optics, 134 bands, k·p interpolation between the k-points): 63 s on 4 vCPUs (AMD EPYC)."]}}